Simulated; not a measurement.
{"formula": "YCuP", "space_group": "P-6m2", "property": "relaxed structure and formation energy", "method": {"name": "r²SCAN", "program": "dft", "known_error": "On compounds other than oxides and halides in our tests, it missed measured formation enthalpies by 0.06 eV per atom and volumes by 1.6% on average. Its competing phases and elements may have used any of our builds. Put on one zero, their energies agreed within 0.13 meV per atom in nine of ten, but about one magnetic run in fifty ended in another state."}, "notes": ["A learned potential took the relaxation's first steps, and DFT finished it. No distortion of lower symmetry was looked for, except any that an order of spins or orbitals brings, so the crystal may be unstable against one.", "The hull is built from a list of measured and predicted phases of these elements, in the same method. Most of those were relaxed by a learned potential and then loosely by DFT, which in a few left the potential's cell as it was.", "In our tests the cohesive energies of 22 transition metals missed by 0.4 eV per atom on average, and a compound carries its elements' errors in proportion.", "The states at the Fermi level are averaged over about 0.1 eV.", "The formation energy is relative to hcp Y (ferromagnetic in r²SCAN, unlike the real metal; the moments lower that metal by about 40 meV per Y atom), fcc Cu and black P (measured enthalpies usually start from red P or else from white P, which lies higher).", "Our list of phases has no other structure of this formula, so none was compared."], "values": {"formation_energy_eV_per_atom": -1.143, "energy_above_hull_meV_per_atom": 105, "cohesive_energy_eV_per_atom": 4.94, "band_gap_eV": 0.0, "states_at_fermi_level_per_eV_per_atom": 0.44, "unenhanced_sommerfeld_coefficient_mJ_per_K2_per_mol_of_atoms": 1.03, "density_g_per_cm3": 5.79, "volume_Å3_per_atom": 17.54, "magnetic_order": "none", "dimensions_of_bonding": 3, "is_polar": false, "nearest_neighbours_Å": {"Cu–P": 2.26, "Y–P": 3.01}, "neighbours": {"Y": "6 P at 3.01 Å and 6 Cu at 3.01 Å [YP₆ trigonal prism]", "Cu": "3 P at 2.26 Å and 6 Y at 3.01 Å [CuP₃ trigonal plane]", "P": "3 Cu at 2.26 Å and 6 Y at 3.01 Å"}, "shortest_distances_of_other_pairs_Å": {"Y–Y": 3.92, "Cu–Cu": 3.92}, "lowest_mixture_of_other_formulas": [{"formula": "YP", "space_group": "Fm-3m", "share_of_atoms": 0.667, "formation_energy_eV_per_atom": -1.872, "structure_is_from": "the Materials Project"}, {"formula": "Cu", "share_of_atoms": 0.333}], "energy_above_that_mixture_meV_per_atom": 105}, "structure": {"cell": {"a": 3.919, "c": 3.957}, "sites": [["Y", "1a", 0, 0, 0], ["Cu", "1d", "1/3", "2/3", 0.5], ["P", "1f", "2/3", "1/3", 0.5]], "relaxed_in": "r²SCAN", "before_relaxation": {"source": "a calculated one from the Alexandria database", "space_group": "P-6m2", "cell": {"a": 3.946, "c": 3.946}, "sites": [["Y", "1a", 0, 0, 0], ["Cu", "1d", "1/3", "2/3", 0.5], ["P", "1f", "2/3", "1/3", 0.5]]}}, "notes_on_the_results": {"notes": ["Through its 6 P, Y shares faces with 2 Y, edges with 6 Y and 6 Cu, and corners with 12 Y (Y–P–Y 136°) and 6 Cu. Through its 3 P, Cu shares edges with 6 Y, and corners with 6 Y and 6 Cu (Cu–P–Cu 120°).", "No lower state came from starting with parallel or opposed spins."]}, "run_times": {"relaxation_and_ground_state": ["The learned potential PET-MAD, first guess at the structure, which DFT may not use (3 atoms): 17 s on 4 vCPUs (Intel Xeon).", "r²SCAN single point, 11 runs: from 3 s (3 atoms, 810 k-points, light settings) to 27 s (6 atoms, 500 k-points, spin-polarised, light settings) on 4 vCPUs (Intel Xeon), summing to 99 s.", "r²SCAN relaxation (3 atoms, 10×10×10 k-mesh, 4 steps): 9 s on 4 vCPUs (Intel Xeon).", "r²SCAN relaxation (3 atoms, 17×17×17 k-mesh, 4 steps): 10 s on 16 vCPUs (AMD EPYC).", "r²SCAN single point with band energies (3 atoms, 10×10×10 k-mesh, bands at 321 k-points): 11 s on 4 vCPUs (Intel Xeon).", "Together these used 12 vCPU-minutes."]}}